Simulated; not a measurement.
{"formula": "Ni(NH3)2Cl2", "space_group": "C2/m", "property": "relaxed structure and formation energy", "method": {"name": "r²SCAN+U+rVV10 (U = 2.4 eV on Ni)", "program": "dft", "known_error": "On molecular and organic crystals with hydrogen in our tests, none with a Hubbard U, it put 14 formation energies 0.1 eV per atom below their measured enthalpies, and made volumes 5% too small, on average. Its competing phases and elements may have used any of our builds. Put on one zero, their energies agreed within 0.13 meV per atom in nine of ten, but about one magnetic run in fifty ended in another state."}, "notes": ["A learned potential took the relaxation's first steps, and DFT finished it. No distortion of lower symmetry was looked for, except any that an order of spins or orbitals brings, so the crystal may be unstable against one.", "The hull is built from a list of measured and predicted phases of these elements, in the same method. Most of those were relaxed by a learned potential and then loosely by DFT, which in a few left the potential's cell as it was.", "The energies of the metals with a U, and of O₂, F₂ and Cl₂, each have a shift that is fitted to measured formation enthalpies.", "The formation energy leaves out zero-point energy, which matters with so much hydrogen, and in our tests those of compounds rich in N–H bonds lay 0.06 to 0.19 eV per atom below their measured enthalpies.", "A label such as H1 counts that element's sites, in the structure's order.", "Its gap is called direct or indirect in the zone of the magnetic cell, which is twice as large as the crystal's primitive cell and folds its bands.", "In our tests on oxides of divalent Mn or Ni, the gap in r²SCAN with a U was mostly too narrow, by up to 1.8 eV.", "r²SCAN+U+rVV10 can choose the wrong magnetic order, or give one to a crystal that really has none."], "caution": "Some of these results are doubtful; see the notes after them.", "structure": {"cell": {"a": 7.917, "b": 7.888, "c": 3.64, "beta": 91.12}, "sites": [["Ni", "2a", 0, 0, 0], ["N", "4i", 0.2575, 0, 0.0069], ["H", "4i", 0.3064, 0, 0.7512], ["H", "8j", 0.1927, 0.3963, 0.863], ["Cl", "4h", 0, 0.2145, 0.5]], "relaxed_in": "r²SCAN+U+rVV10 (U = 2.4 eV on Ni)", "before_relaxation": {"source": "a calculated one from the Alexandria database", "space_group": "C2/m", "cell": {"a": 8.119, "b": 8.128, "c": 3.696, "beta": 94.79}, "sites": [["Ni", "2a", 0, 0, 0], ["N", "4i", 0.2521, 0, 0.0386], ["H", "4i", 0.2965, 0, 0.7879], ["H", "8j", 0.1979, 0.3983, 0.8281], ["Cl", "4h", 0, 0.2059, 0.5]]}}, "values": {"formation_energy_eV_per_atom": -0.655, "energy_above_hull_meV_per_atom": 0, "band_gap_eV": 3.27, "gap_is_direct": true, "least_direct_gap_eV": 3.27, "density_g_per_cm3": 2.39, "volume_Å3_per_atom": 10.33, "magnetic_order": "antiferromagnetic", "kind_of_order_is_decided_in_this_method": true, "net_moment_μB_per_formula_unit": 0.0, "dimensions_of_bonding": 1, "is_polar": false, "nearest_neighbours_Å": {"N–H": 1.02, "Ni–N": 2.04, "H–Cl": 2.46}, "neighbours": {"Ni": "2 N at 2.04 Å (180° apart) and 4 Cl at 2.49 Å [NiN₂Cl₄ octahedron, angles 86 to 94°]", "N": "3 H at 1.02 Å and 1 Ni at 2.04 Å", "H1": "1 N at 1.02 Å, facing 1 N at 2.73 Å (N–H···N 149°)", "H2": "1 N at 1.02 Å, facing 1 Cl at 2.46 Å (N–H···Cl 161°)", "Cl": "2 H at 2.46 Å (bonded to other atoms) and 2 Ni at 2.49 Å (Ni–Cl–Ni 94°)"}, "shortest_distances_of_other_pairs_Å": {"Ni–Ni": 3.64}, "lowest_mixture_of_other_formulas": [{"formula": "NH4Cl", "space_group": "P-43m", "share_of_atoms": 0.818, "formation_energy_eV_per_atom": -0.687, "structure_is_from": "the Materials Project"}, {"formula": "NiCl2", "space_group": "R-3m", "share_of_atoms": 0.068, "formation_energy_eV_per_atom": -1.039, "structure_is_from": "the Materials Project"}, {"formula": "Ni", "share_of_atoms": 0.068}, {"formula": "N2", "share_of_atoms": 0.045}], "energy_above_that_mixture_meV_per_atom": -22}, "notes_on_the_results": {"notes": ["Through its 2 N and 4 Cl, Ni shares edges with 2 Ni.", "The strongest bonds, judged by their lengths, form chains, and the shortest contact between those is H–Cl at 2.46 Å. Between atoms other than H it is N–Cl at 3.44 Å.", "The formation energy is relative to Ni's fitted energy, N₂ molecules, H₂ molecules and Cl₂'s fitted energy.", "Another structure of this formula, one from the Materials Project in space group C2, is level with the crystal, and has nearly the same volume.", "The lowest calculated mixture of competing phases rests on the fitted energy of Ni, with which that metal's compounds are usually off by 0.1 eV for each of its atoms, and seldom by over 0.3. Alloys and other metal-rich compounds of Ni are left out in r²SCAN+U+rVV10, and one of them might lower the mixture.", "Occupations of the d shells' natural orbitals, out of 1 for each spin, with U = 2.4 eV on Ni: Ni, majority 1.00 × 4, 0.99 and minority 1.00 × 3, 0.20, 0.13."]}, "run_times": {"relaxation_and_ground_state": ["The learned potential PET-OMat, first guess at the structure, which DFT may not use (11 atoms): 9 s on 4 vCPUs (AMD EPYC).", "r²SCAN+U+rVV10 single point, 7 runs (11 atoms): from 4 s (72 k-points, spin-polarised, light settings) to 14 s (96 k-points, spin-polarised, light settings) on 4 vCPUs, summing to 76 s.", "r²SCAN+U+rVV10 single point, 6 runs (spin-polarised, light settings): from 3 s (22 atoms, 36 k-points) to 5 s (44 atoms, 32 k-points) on 16 vCPUs (AMD EPYC), summing to 25 s.", "r²SCAN+U+rVV10 relaxation, 3 runs (spin-polarised): from 7 s (11 atoms, 320 k-points, 2 steps) to 10 s (11 atoms, 80 k-points, 11 steps) on 16 vCPUs (AMD EPYC), summing to 25 s.", "r²SCAN+U+rVV10 single point with band energies, 3 runs (22 atoms, 160 k-points, spin-polarised): from 8 s (bands at 55 k-points) to 12 s (bands at 94 k-points) on 16 vCPUs (AMD EPYC), summing to 30 s.", "Together these used 27 vCPU-minutes."]}}